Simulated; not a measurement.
{"formula": "Ba3SrNi", "space_group": "Pm-3m", "property": "plasma frequency and Fermi velocity", "method": {"name": "r²SCAN", "program": "The DFT code and BoltzTraP2 26.3.1", "known_error": "In our tests on 28 metals, its plasma frequencies missed the measured ones by 13% in the median and were mostly too high, most of all in the magnets Fe and FeSn, at 1.7 and 2.6 times the measured."}, "notes": ["BoltzTraP2 interpolated the bands from 44 irreducible k-points. The sums over the Fermi surface are at 300 K, without spin–orbit coupling. The plasma frequency is Drude's, unscreened. All electrons are taken to have one mean free path λ, which isn't calculated. Correlations that make electrons heavier are left out."], "caution": "The crystal's structure or ground state is in some doubt; see the notes after the results.", "structure": {"cell": {"a": 6.293}, "sites": [["Ba", "3c", 0, 0.5, 0.5], ["Sr", "1a", 0, 0, 0], ["Ni", "1b", 0.5, 0.5, 0.5]], "relaxed_in": "r²SCAN", "starting_structure": "a calculated one from the Alexandria database"}, "values": {"plasma_frequency_eV": 2.54, "rms_fermi_velocity_1e5_m_per_s": 4.07, "resistivity_times_mean_free_path_1e-16_ohm_m2": 32.0}, "ground_state": {"method": "r²SCAN", "program": "dft", "energy_above_hull_meV_per_atom": 83, "magnetic_order": "none"}, "notes_on_the_results": {"notes": ["On their own k-mesh, these sums have 0.74 states per eV and atom at the Fermi level.", "The remaining notes are on the crystal's structure and ground state.", "Another structure of this formula, one from Alexandria in space group Cc, lies 38 meV per atom below the crystal."]}, "run_times": {"this_property": ["r²SCAN single point with band energies, 2 runs (5 atoms, 256 k-points): 17 s (bands at 28 k-points) and 25 s (bands at 44 k-points) on 4 vCPUs (Intel Xeon).", "r²SCAN single point with band energies (5 atoms, 256 k-points, bands at 320 k-points): 13 s on 16 vCPUs (Intel Xeon).", "BoltzTraP2, band interpolation and Boltzmann transport, 2 runs (5 atoms, 4 bands): 4 s (28 irreducible k-points) and 4 s (44 irreducible k-points) on 4 vCPUs (AMD EPYC).", "Together these used 6.8 vCPU-minutes."]}}